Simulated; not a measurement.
{"formula": "Na2CuPt2O6", "space_group": "C2/m", "property": "electric field gradients and quadrupole couplings", "method": {"name": "r²SCAN+U (U = 3 eV on Cu)", "program": "dft", "known_error": "In our tests on 74 crystals, none a known magnet or with a U, 83 quadrupole couplings lay typically 10% from the measured ones, but small ones can be far off, and in four salts with nearly degenerate d orbitals Fe's Mössbauer splittings were mostly 1.6 to 3 times too large."}, "notes": ["The gradients are for atoms at rest. Vzz is the tensor's principal value of largest size. A coupling is the size of eQVzz/h, for the isotope's tabulated quadrupole moment Q (Stone, IAEA, INDC(NDS)-0833, 2021). A site's number counts its element's sites in the structure's order.", "Spin–orbit coupling is left out, which can move the gradients at and beside Pt. In our tests it moved some heavy elements' by next to nothing, and Bi's in Bi₂Se₃ by over half.", "The gradients are those of the magnetic state, whose order, uneven filling of the orbitals or slight distortion can give a site a gradient or an asymmetry that the structure's symmetry forbids. Where it makes a site's atoms differ, the largest is given. An NQR line leaves out the hyperfine field of that order, which would split it.", "The remaining notes are on the crystal's structure and ground state.", "In our tests on ten oxides and oxychlorides of divalent Cu, the gap in r²SCAN with a U missed measured ones by 0.4 eV on average, and was from 1.0 too narrow to 0.4 too wide.", "r²SCAN+U can choose the wrong magnetic order, or give one to a crystal that really has none.", "Where Cu is beyond divalent, the gap and the moments can be false: r²SCAN with a U gave both to LaCuO₃, whose films are paramagnetic metals (Wang et al., arXiv:2504.07369, 2025)."], "caution": "The crystal's structure or ground state is in some doubt; see the notes after the results.", "structure": {"cell": {"a": 5.244, "b": 9.46, "c": 5.571, "beta": 107.42}, "sites": [["Na", "4g", 0, 0.1601, 0], ["Cu", "2c", 0, 0, 0.5], ["Pt", "4h", 0, 0.3348, 0.5], ["O", "4i", 0.2655, 0, 0.3161], ["O", "8j", 0.2318, 0.1791, 0.697]], "relaxed_in": "r²SCAN+U (U = 3 eV on Cu)", "starting_structure": "a calculated one from the Alexandria database"}, "values": {"sites": {"Na": {"Vzz_1e21_V_per_m2": -0.66, "asymmetry": 0.27, "isotope": "23Na", "quadrupole_coupling_size_MHz": 1.67, "highest_NQR_line_MHz": 0.843}, "Cu": {"Vzz_1e21_V_per_m2": 21.6, "asymmetry": 0.16, "Vzz_axis": "towards a neighbouring O", "isotope": "63Cu", "quadrupole_coupling_size_MHz": 115, "highest_NQR_line_MHz": 57.7}, "Pt": {"Vzz_1e21_V_per_m2": null}, "O1": {"Vzz_1e21_V_per_m2": -8.22, "asymmetry": 0.59, "isotope": "17O", "quadrupole_coupling_size_MHz": 5.09, "highest_NQR_line_MHz": 1.44}, "O2": {"Vzz_1e21_V_per_m2": -11.3, "asymmetry": 0.61, "isotope": "17O", "quadrupole_coupling_size_MHz": 7.01, "highest_NQR_line_MHz": 1.98}}}, "ground_state": {"method": "r²SCAN+U", "program": "dft", "energy_above_hull_meV_per_atom": 0, "magnetic_order": "antiferromagnetic", "kind_of_order_is_decided_in_this_method": false}, "notes_on_the_results": {"notes": ["In 10²¹ V/m², Vzz comes out as +0.99 (asymmetry 0.63) at Pt. That isn't given as a value, since it's what is left of large parts that cancel, on which our codes have disagreed.", "By Löwdin's projections, Cu's d orbitals hold 9.29 electrons, and dxy + dx²−y² − (dxz + dyz)/2 − dz² is +0.67, with z along the axis of Vzz. These counts move charge from anions to cations, so they compare only between sites with like neighbours, and to about 0.03 electron. A positive imbalance makes Vzz more positive, but uneven p orbitals, which aren't counted, often outweigh it.", "The remaining notes are on the crystal's structure and ground state.", "The magnetic order is undecided, since the lowest states are too close to rank with confidence.", "The gap depends on the order: in r²SCAN+U and on the same k-points, another state, with a net moment of 1.0 μB per formula unit, has a gap that is 0.18 eV narrower.", "The electrons with a U may settle in several states, and this is the lowest that a search found in this cell."]}, "run_times": {"this_property": ["r²SCAN+U single point with electric field gradients (22 atoms, 144 k-points, spin-polarised): 46 s on 16 vCPUs (Intel Xeon).", "r²SCAN+U single point (22 atoms, 144 k-points, spin-polarised): 61 s on 16 vCPUs (Intel Xeon).", "Together these used 29 vCPU-minutes."]}}